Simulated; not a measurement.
{"material": "LuNi", "space_group": "Pnma (62)", "method": "Plane-wave PAW DFT in our DFT code, on a perfect, fully ordered crystal, which may really be disordered, or stable only at another pressure or temperature. The main method, r²SCAN, relaxed it at 0 K within its space group, and searched its primitive cell for a lower electronic or magnetic state. Its Fermi surface is in r²SCAN, PBEsol, LAK (the meta-GGA of Lebeda, Aschebrock and Kümmel), HSE06 and r²SCAN with spin–orbit coupling, all from that structure and any moments, with no further search. Spin–orbit coupling is left out unless it's named. The interpolated bands were cut into sheets at a row of energies, for a thermal mean at 295 K, and Chambers's formula was summed over the electrons' semiclassical orbits on them, without magnetic breakdown. Except in any section on phonons, the scattering isn't calculated. Every state is assumed to have either the same mean free path λ or the same relaxation time, whose size then cancels from the weak-field Hall coefficient.", "definitions": "The Hall tensor R is that of E = (R B) × J, and is negative for electrons. Its mean is a third of its trace. The Hall density is 1/|eR|, from that mean, and counts the carriers only for a single round pocket. ρλ is the resistivity times an equal path, and its mean is that of the mean conductivity. The Hall mobility is the size of the mean R over the mean resistivity, so in an anisotropic metal it mixes directions. It's left out where the anisotropy is extreme, or puts it above the mobility for every choice of axes. The ballistic conductance is per area of the named plane. x lies along a, y in the plane of a and b, and z at right angles to both.", "tests": "Our tests, as shares of a Hall tensor's largest component (or of 0.5e-10 m³/C, if that is more), for assumed scattering: in the main method, finer meshes and sheets moved about 4,000 metals' tensors at 0 K by a median 0.3%, about one in 100 by over 10%, and the worst by 56%. Our own sum over the triangles stands in for the orbits where the usual sheets failed, where ρλ differs over tenfold between directions, or where the tensors at 0 and 295 K lie very far apart. In PBEsol, VASP with BoltzTraP2 repeated 131 cells of up to 8 atoms within a median 2.5% for equal paths and 5% for equal times, though a tenth were over about 20% off, and the worst 73%. The finer settings moved the mean transverse magnetoresistance at 100 T nm by a median 0.3% of itself and up to 20%, where it's over 0.001%. HSE06's k-mesh is twice as coarse as the others', and neither it nor the phonons' meshes were tested.", "lab_check": "Our Hall coefficients missed their lab check, which was fixed beforehand for equal paths. In 15 nonmagnetic compounds at room temperature, two of them silicides and none an aluminide, the main method's differed from the measured ones by a median 59%, with one sign wrong, and 5 of 14 elements' signs were wrong too. For equal times the compounds' differed by 57%, with no sign wrong. With the phonons' own scattering they differed by 39%, with no sign wrong, in the 14 that gave a value. Most of the measurements are of films or were read off figures, and three doubtful ones were left out. Other studies of three of our worst misses, which we looked for only afterwards, differ from those used by up to tenfold and lie nearer to ours, so these figures may overstate our errors up to twofold.", "series": ["Crystals in Pnma with 4 Ni and 4 X in the primitive cell: Hall coefficients"], "doubts": ["Some of these results are doubtful; see the notes after them."], "with_the_phonons'_scattering": "Its phonons weren't calculated, so its stability is unchecked too.", "Hall_coefficient_at_295_K_for_assumed_scattering_1e-10_m3_C": {"r²SCAN": {"equal_mean_free_paths": {"field along a": -0.221, "field along b": 0.291, "field along c": 1.4, "mean": 0.49}, "equal_relaxation_times": {"field along a": 1.45, "field along b": -0.57, "field along c": 2.16, "mean": 1.01}}, "PBEsol": {"equal_mean_free_paths": {"field along a": -0.324, "field along b": 0.28, "field along c": 1.38, "mean": 0.444}, "equal_relaxation_times": {"field along a": 1.45, "field along b": -0.39, "field along c": 2.35, "mean": 1.14}}, "LAK": {"equal_mean_free_paths": {"field along a": 0.077, "field along b": 0.312, "field along c": 1.4, "mean": 0.595}, "equal_relaxation_times": {"field along a": 1.52, "field along b": -0.592, "field along c": 1.91, "mean": 0.946}}, "HSE06": {"equal_mean_free_paths": {"field along a": -0.178, "field along b": 0.536, "field along c": 1.2, "mean": 0.519}, "equal_relaxation_times": {"field along a": 1.05, "field along b": -0.521, "field along c": 1.75, "mean": 0.758}}, "r²SCAN with spin–orbit coupling": {"equal_mean_free_paths": {"field along a": -0.483, "field along b": -0.42, "field along c": 1.58, "mean": 0.227}, "equal_relaxation_times": {"field along a": 0.941, "field along b": -0.837, "field along c": 2.43, "mean": 0.844}}}, "its_mean_for_equal_paths": {"sign": "All 5 methods with a value have it positive, though they share that assumption.", "range_across_methods_1e-10_m3_C": 0.368, "as_percent_of_their_mean_size": 81.0}, "from_that_mean": {"r²SCAN": {"sign": "as of holes", "Hall_density_1e22_per_cm3": 12.7, "Hall_density_per_atom": 2.34, "Hall_mobility_for_each_nm_of_path_cm2_V_s": 0.355}, "PBEsol": {"sign": "as of holes", "Hall_density_1e22_per_cm3": 14.1, "Hall_density_per_atom": 2.59, "Hall_mobility_for_each_nm_of_path_cm2_V_s": 0.325}, "LAK": {"sign": "as of holes", "Hall_density_1e22_per_cm3": 10.5, "Hall_density_per_atom": 1.93, "Hall_mobility_for_each_nm_of_path_cm2_V_s": 0.433}, "HSE06": {"sign": "as of holes", "Hall_density_1e22_per_cm3": 12.0, "Hall_density_per_atom": 2.21, "Hall_mobility_for_each_nm_of_path_cm2_V_s": 0.384}, "r²SCAN with spin–orbit coupling": {"sign": "as of holes", "Hall_density_1e22_per_cm3": 27.5, "Hall_density_per_atom": 5.07, "Hall_mobility_for_each_nm_of_path_cm2_V_s": 0.157}}, "by_band_in_r²SCAN_for_equal_paths": {"about": "The bands near the Fermi level, upwards in energy, but for those with next to no part. Two that a screw axis sticks together on a face of the zone count as one.", "bands": [{"percent_of_the_conductivity": 47.6, "part_of_the_mean_Hall_coefficient_1e-10_m3_C": 2.85}, {"percent_of_the_conductivity": 52.4, "part_of_the_mean_Hall_coefficient_1e-10_m3_C": -2.37}]}, "magnetoresistance": {"about": "The rise of the resistivity in a field, in % and to no finer than 0.001, for equal paths. It depends only on the field times the path. A mean is over fields and currents along x, y and z. These values have no lab check.", "transverse_mean": {"r²SCAN": {"100 T nm": 1.0, "1000 T nm": 31.0}, "PBEsol": {"100 T nm": 1.0, "1000 T nm": 32.0}, "LAK": {"100 T nm": 1.0, "1000 T nm": 31.0}, "HSE06": {"100 T nm": 0.96, "1000 T nm": 31.0}, "r²SCAN with spin–orbit coupling": {"100 T nm": 1.9, "1000 T nm": 45.0}}, "longitudinal_mean": {"r²SCAN": {"100 T nm": 0.68, "1000 T nm": 18.0}, "PBEsol": {"100 T nm": 0.74, "1000 T nm": 19.0}, "LAK": {"100 T nm": 0.64, "1000 T nm": 17.0}, "HSE06": {"100 T nm": 0.64, "1000 T nm": 18.0}, "r²SCAN with spin–orbit coupling": {"100 T nm": 0.57, "1000 T nm": 12.0}}, "in_r²SCAN_at_100_T_nm": {"field along x": {"current along x": 0.68, "current along y": 1.3, "current along z": 1.4}, "field along y": {"current along x": 0.77, "current along y": 0.63, "current along z": 0.71}, "field along z": {"current along x": 1.1, "current along y": 0.71, "current along z": 0.74}}}, "Fermi_surface": {"r²SCAN": {"rho_lambda_1e-16_ohm_m2": {"along a": 12.7, "along b": 10.2, "along c": 24.3, "mean": 13.8}, "mean_speed_1e5_m_s": 4.7, "ballistic_conductance_1e15_S_m2": {"(001)": 0.39, "(100)": 0.555, "(010)": 0.638, "(110)": 0.651, "(101)": 0.464, "(011)": 0.555, "(111)": 0.574}}, "PBEsol": {"rho_lambda_1e-16_ohm_m2": {"along a": 12.7, "along b": 10.2, "along c": 23.3, "mean": 13.7}, "mean_speed_1e5_m_s": 4.44, "ballistic_conductance_1e15_S_m2": {"(001)": 0.402, "(100)": 0.559, "(010)": 0.645, "(110)": 0.651, "(101)": 0.472, "(011)": 0.562, "(111)": 0.577}}, "LAK": {"rho_lambda_1e-16_ohm_m2": {"along a": 12.5, "along b": 10.1, "along c": 25.5, "mean": 13.7}, "mean_speed_1e5_m_s": 4.78, "ballistic_conductance_1e15_S_m2": {"(001)": 0.382, "(100)": 0.558, "(010)": 0.64, "(110)": 0.662, "(101)": 0.461, "(011)": 0.556, "(111)": 0.579}}, "HSE06": {"rho_lambda_1e-16_ohm_m2": {"along a": 12.4, "along b": 9.96, "along c": 24.3, "mean": 13.5}, "mean_speed_1e5_m_s": 5.9, "ballistic_conductance_1e15_S_m2": {"(001)": 0.394, "(100)": 0.566, "(010)": 0.649, "(110)": 0.669, "(101)": 0.468, "(011)": 0.567, "(111)": 0.587}}, "r²SCAN with spin–orbit coupling": {"rho_lambda_1e-16_ohm_m2": {"along a": 13.4, "along b": 10.5, "along c": 26.2, "mean": 14.4}, "mean_speed_1e5_m_s": 4.51, "ballistic_conductance_1e15_S_m2": {"(001)": 0.367, "(100)": 0.524, "(010)": 0.616, "(110)": 0.628, "(101)": 0.439, "(011)": 0.533, "(111)": 0.551}}}, "at_0_K": {"Hall_coefficient_1e-10_m3_C": {"r²SCAN": {"equal_mean_free_paths": {"field along a": -0.261, "field along b": 0.353, "field along c": 1.42, "mean": 0.502}, "equal_relaxation_times": {"field along a": 1.38, "field along b": -0.605, "field along c": 2.15, "mean": 0.974}}}, "largest_change_of_a_component_with_finer_meshes_and_sheets_in_r²SCAN": {"equal_mean_free_paths": {"1e-10_m3_C": 0.002, "percent_of_the_largest_component": 0.1}, "equal_relaxation_times": {"1e-10_m3_C": 0.005, "percent_of_the_largest_component": 0.2}}}, "copper_calculated_likewise": {"Hall_coefficient_at_295_K_1e-10_m3_C": {"with_the_phonons'_scattering": {"r²SCAN": -0.399, "PBEsol": -0.389, "RPBE": -0.477}, "equal_mean_free_paths": {"r²SCAN": -0.357, "PBEsol": -0.358, "LAK": -0.35, "HSE06": -0.375}, "equal_relaxation_times": {"r²SCAN": -0.452, "PBEsol": -0.453, "LAK": -0.444, "HSE06": -0.472}}, "transverse_magnetoresistance_at_100_T_nm_percent": {"r²SCAN": 0.027, "PBEsol": 0.027, "LAK": 0.027, "HSE06": 0.028}}, "structure_in_r²SCAN": {"conventional_cell": {"lengths_A": [6.9065, 4.016, 5.3116], "angles_deg": [90.0, 90.0, 90.0]}, "primitive_vectors_A": [[6.9065, 0.0, 0.0], [0.0, 4.016, 0.0], [0.0, 0.0, 5.3116]], "fractional_sites": [["Lu", 0.1796, 0.25, 0.1316], ["Lu", 0.3204, 0.75, 0.6316], ["Lu", 0.8204, 0.75, 0.8684], ["Lu", 0.6796, 0.25, 0.3684], ["Ni", 0.0358, 0.25, 0.6251], ["Ni", 0.4642, 0.75, 0.1251], ["Ni", 0.9642, 0.75, 0.3749], ["Ni", 0.5358, 0.25, 0.8749]]}, "notes_on_the_results": {"doubts": ["In HSE06 the program warned of a possible lower state, with a gap or unpaired spins, though true metals can get that warning too. None was searched for.", "For a field along at least one axis, the Hall coefficient's sign depends on the scattering.", "In r²SCAN its bands' parts of the mean Hall coefficient for equal paths nearly cancel, so unequal scattering could change even its sign.", "In r²SCAN its ρλ differs 2.4-fold between directions, so a polycrystal's Hall coefficient can lie far from this mean."]}, "run_times": ["r²SCAN relaxation of the crystal, with a search for lower electronic states, in our DFT code (8 atoms): 368 s on 32 vCPUs (AMD EPYC).", "r²SCAN Fermi sheets at 295 K, with their orbits in a magnetic field, in our DFT code (8 atoms): 270 s on 16 vCPUs (Intel Xeon).", "r²SCAN Fermi sheets at 0 K, with their orbits in a magnetic field, in our DFT code, 2 runs (8 atoms): 47 to 176 s each on 16 vCPUs (AMD EPYC, Intel Xeon).", "PBEsol Fermi sheets at 295 K, with their orbits in a magnetic field, in our DFT code (8 atoms): 297 s on 16 vCPUs (Intel Xeon).", "LAK Fermi sheets at 295 K, with their orbits in a magnetic field, in our DFT code (8 atoms): 317 s on 16 vCPUs (Intel Xeon).", "HSE06 Fermi sheets at 295 K, with their orbits in a magnetic field, in our DFT code (8 atoms): 383 s on 16 vCPUs (Intel Xeon).", "r²SCAN with spin–orbit coupling Fermi sheets at 295 K, with their orbits in a magnetic field, in our DFT code (8 atoms): 515 s on 16 vCPUs (AMD EPYC 9755)."]}